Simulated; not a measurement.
{"formula": "TlInSe2", "space_group": "I4/mcm", "property": "relaxed structure and ground state", "method": {"name": "r²SCAN+rVV10", "program": "dft", "spin_orbit_shift_from": {"band gap": "r²SCAN+rVV10+SOC", "formation energy": "r²SCAN+rVV10+SOC"}, "in_general": "The crystal is relaxed with density functional theory in a plane-wave PAW code, using r²SCAN+rVV10, with spin. That is r²SCAN, a meta-GGA functional, with the nonlocal rVV10 term for dispersion forces. DFT starts from a learned potential's guess (PET-MAD or PET-OMat) where that lies near the starting structure, and from the starting structure too where the guess goes far. A few collinear magnetic orders are tried wherever a moment survives, and the relaxation keeps the starting symmetry unless such an order lowers it. All this is at 0 K, for perfectly ordered crystals, without zero-point energy, spin–orbit coupling or a Hubbard U."}, "structure": {"cell": {"a": 8.06, "c": 6.859}, "sites": [["Tl", "4a", 0, 0, 0.25], ["In", "4b", 0, 0.5, 0.25], ["Se", "8h", 0.1736, 0.6736, 0]], "relaxed_in": "r²SCAN+rVV10", "starting_structure": "a measured one from the Crystallography Open Database", "before_relaxation": {"space_group": "I4/mcm", "cell": {"a": 8.064, "c": 6.833}, "sites": [["Tl", "4a", 0, 0, 0.25], ["In", "4b", 0, 0.5, 0.25], ["Se", "8h", 0.174, 0.674, 0]]}}, "values": {"volume_Å3_per_atom": 27.85, "density_g_per_cm3": 7.11, "formation_energy_eV_per_atom": -0.666, "cohesive_energy_eV_per_atom": 3.27, "band_gap_eV": 0.92, "least_direct_gap_eV": 0.92, "formation_energy_with_spin_orbit_eV_per_atom": -0.627, "band_gap_with_spin_orbit_eV": 0.7, "magnetic_order": "none"}, "measured": ["Measured at an unlisted temperature: a = 8.064 Å and c = 6.833 Å (Banys et al., Materials Letters 9, 269, 1990; COD 1537727). The relaxed volume is 0.3% larger. In the measured cell, the relaxed fractional coordinates put every atom within 0.01 Å of its measured place."], "notes_on_the_results": {"notes": ["Relaxed TlInSe₂: space group I4/mcm, 8 atoms in the primitive cell, 27.85 Å³ per atom, 7.11 g/cm³", "Neighbours: Tl has 2 Tl at 3.43 Å and 8 Se at 3.44 Å [TlSe₈ square antiprism]. In has 4 Se at 2.62 Å [InSe₄ tetrahedron, angles 98 to 115°]. Se has 2 In at 2.62 Å (82° apart) and 4 Tl at 3.44 Å. The shortest In–In distance is 3.43 Å.", "Formation energy: −0.666 eV per atom, from hcp Tl (space group P6_3/mmc), fcc In (space group Fm-3m) and trigonal Se (space group P3_121).", "Magnetism: no moments survive from a start with parallel spins.", "Band gap (r²SCAN+rVV10): 0.92 eV, direct, at the zone-boundary point k = (1, 0, 0). Here k is in the reciprocal axes of the conventional cell.", "Band gap in r²SCAN+rVV10, with spin–orbit coupling: 0.70 eV, against 0.92 eV without it. With it the gap is direct, or nearly so.", "In r²SCAN+rVV10 the coupling raises the formation energy by 0.039 eV per atom, to −0.627."]}, "run_times": {"this_calculation": ["r²SCAN+rVV10 single point, 2 runs (8 atoms, 45 k-points): 18 s and 30 s (spin-polarised) on 4 vCPUs (Intel Xeon).", "r²SCAN+rVV10 relaxation (8 atoms, 45 k-points, 6 steps): 1.7 min on 4 vCPUs (Intel Xeon).", "r²SCAN+rVV10 relaxation (8 atoms, 192 k-points, 5 steps): 16 s on 16 vCPUs (AMD EPYC).", "r²SCAN+rVV10 single point with band energies, 2 runs (8 atoms, 5×5×5 k-mesh): 13 s (bands at 3 k-points) and 34 s (bands at 59 k-points) on 4 vCPUs (Intel Xeon).", "r²SCAN+rVV10+SOC single point with band energies, 2 runs (8 atoms, 45 k-points): 19 s (bands at 9 k-points) and 66 s (with a search for the band edges over many further k-points) on 16 vCPUs (AMD EPYC).", "Together these used 40 vCPU-minutes."]}}